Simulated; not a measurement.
{"property": "capture of carriers at a defect's level", "host": "α-Al₂O₃", "formula": "Al2O3", "space_group": "R-3c", "defect": "Hf on a site of Al next to a vacancy of O", "symbol": "Hf_Al–v_O", "level": "(+1/0)", "series": ["Capture at the levels of Hf_Al–v_O in α-Al₂O₃", "Capture at the (+1/0) level of Hf_Al in α-Al₂O₃, alone and with a neighbouring defect", "Capture at the (+1/0) level of v_O in α-Al₂O₃, alone and with a neighbouring defect"], "method": "Every value is calculated by DFT, and not measured, in our plane-wave PAW DFT code. Each is under its method's name: the screened hybrid HSE06; DD-r²SCAN, which is r²SCAN with a share of 1/ε∞ = 0.322 of unscreened exact exchange; the middle-range hybrid HISS; or plain r²SCAN, whose gap is too narrow. The cell has 190 sites, on r²SCAN's lattice, with one mean-value k-point and smooth cutoffs centred on 510 eV (HSE06 and HISS) and 540 eV (DD-r²SCAN and r²SCAN). Each charge's start came from a search of many sites, shapes and spins in r²SCAN and HSE06, on an earlier build. HSE06 relaxed those starts. To find two states that a downhill path joins, one charge's structure is then given the other charge and relaxed. Each method relaxed both states at those spins, and followed each along the line through the minima, with closed shells kept unpolarised. Lower electronic states were searched for at both minima's structures, and not at the other points. The points take a looser SCF tolerance than the default, which moved a test's energy by under 0.2 meV. Where the carrier leaves its orbital on the defect, the difference of the two curves is extended as a straight line. Levels have Kumagai and Oba's correction (Phys. Rev. B 89, 195205), and count from that method's own band edges. The ions beyond the cell are added, as a second vibration that a point charge displaces, to the relaxation energies, Huang–Rhys factors, light, barriers and cross-sections. Cross-sections follow Alkauskas, Yan and Van de Walle (Phys. Rev. B 90, 075202), on each method's anharmonic curves. All take HSE06's electron–phonon coupling with the bands within 26 meV of the edge, uncorrected for the cell's charge, and a point charge's Sommerfeld factor at HSE06's harmonic mean mass. That analysis is by our own code. There is no spin–orbit coupling, dispersion term, vibrational entropy or narrowing of the gap by vibrations.", "lab_check": {"result": "This kind missed most of the marks that were set before it was compared with measurements. Only its levels passed. The figures are HSE06's, mostly for Si, Ge and GaN, and no gate oxide or silicon nitride was checked.", "levels": "Passed in HSE06 and DD-r²SCAN, and missed in the other two. 55 of 57 were found, and missed by 0.13 eV on average (10% of the gap), and by up to 0.67. DD-r²SCAN's missed by 0.13, HISS's by 0.18 and r²SCAN's by 0.28. Differences within a host missed by 0.14 eV, which is 90% of their mean size, though those over 0.2 eV had the right sign in 93% of pairs. The only three in oxides (Ga₂O₃ and ZnO) were all about 0.4 eV too shallow (34 to 71% of their depth). HSE06's gaps of GaN and AlN are 8% too narrow, and the other hybrids' 5 to 16% too wide. Oxides' gaps may be further off.", "relaxation_energies": "Missed. 20 were too large by 0.17 eV on average (53% of the measured mean), as an offset and not a factor, and the other hybrids' were larger still. In GaN about 0.07 eV of that comes from how the measured ones are defined. Changes within a host were good to 28%, and those over 0.1 eV had the right sign in 96% of pairs. Ten phonon energies were 37% too low, largely as they leave out the ions beyond the cell.", "light": "Missed. All 16 energies were too low, by 0.45 eV on average (17%; DD-r²SCAN's missed by 12% and HISS's by 11%) and by up to 1.3 in ZnO, though changes over 0.2 eV within a host all had the right sign. Ten widths in GaN were within 11% on average, but their order was unreliable.", "cross_sections": "Missed badly. 30 of 44 got a value. The 16 that release under three times their relaxation energy were off by a median factor of 10, and by up to 10⁵. The other 14 were off by a median factor of about 6,000, and by up to 10¹⁰ or more, nearly all too low, as were all 7 at attractive centres.", "barriers": "Missed. The cross-sections' own had a value for only 11, which missed by 0.02 eV on average, or as much as their size. Of the 16 classical barriers on the curves, 8 were under 0.1 eV, and the rest were 0.12 to 2.3 eV. So a high barrier or a small cross-section here doesn't show that the real capture is slow."}, "known_error": "A random sample, of 69 levels of 25 defects, was repeated in HSE06 in a cell about twice as large, at one k-point. In gaps over 2 eV the levels moved by 0.3% of the gap on average, the relaxation energies by 1.5% of their mean and the barriers by 5% of theirs. In narrower gaps those were 1.3%, 7% and 27%, the last mostly in a few cases. Cross-sections typically moved under twofold, but at worst by over 10⁵ (in Ge). By the later, fuller set of those repeats, about one in nine distances between the minima, and one in seven Huang–Rhys factors, moved by 10% or more. Searching 26 crossings in all coordinates changed their barriers by about 20% of their mean, and lowered 5 by over 0.1 eV. In a small cell, VASP's HSE06 repeated 172 sums of the two relaxation energies to 0.3% of their mean in the wider gaps, and to 0.5% in the narrower. In one more it ended in another electronic state, and was 55% higher. A barrier that rests on an extended curve is rough. Searching 61 defects again, with three times the random moves, found a lower state at 7 of their 183 stable charges (4%).", "definitions": "Q is the mass-weighted distance along the straight line from the higher charge's minimum (x = 0) to the lower's (x = 1). A charge's relaxation energy is its energy at the other's structure above its own minimum. Its phonon energy is from the cell's curvature along Q about that minimum, and its Huang–Rhys factor counts the phonons in its relaxation. A barrier on the curves is the least classical energy at which the two states meet, with the carrier at its band's edge. Tunnelling or a crossing off the line can make a real activation energy far lower, and a repulsive centre's field adds to it. Marcus's is (released − λ)²/4λ, for the mean relaxation energy λ, where the two are within twofold. A capture is inverted if it releases more than the final charge's relaxation energy. Light's energies are vertical ones, between the level and that band's edge. They're given where they lie in the gap and both charges keep the carrier on the defect, and don't show that it glows. A width is at half height, for a Gaussian. It takes one vibration along the line for all those in the cell, and so is narrower than they would give wherever soft and stiff ones both take part. A cross-section is for direct capture by many phonons alone, into one final structure, and is the coefficient over √(3kT/m), with the density-of-states mass. It leaves out capture through excited or hydrogen-like states, other vibrations, Auger capture and light, so a real one can be far larger. The carrier is taken to be in its band, though many oxides trap holes by themselves. A host's atom between the sites, with an empty site beside it, has sometimes just swung aside by about 1 Å, with its bonds whole. A small v is a vacancy.", "band_gap_eV": {"HSE06": 8.11, "DD-r²SCAN": 10.15, "HISS": 9.45, "r²SCAN": 7.15}, "level_above_valence_band_eV": {"HSE06": 5.46, "DD-r²SCAN": 6.48, "HISS": 6.13, "r²SCAN": 4.63}, "distance_between_the_minima_u½Å": {"HSE06": 1.91, "DD-r²SCAN": 1.96, "HISS": 1.94, "r²SCAN": 1.92}, "longest_move_of_an_atom_Å": {"HSE06": 0.12, "DD-r²SCAN": 0.12, "HISS": 0.12, "r²SCAN": 0.12}, "part_of_each_relaxation_energy_from_ions_beyond_the_cell_eV": 0.39, "states": [{"charge": 1, "net_spin_μB": 0, "structure_in_HSE06": "One Hf lies on a 6-fold site of Al, with 5 O at 1.98 to 2.26 Å. A 4-fold site of O is empty, 1.62 Å from the Hf.", "relaxation_energy_eV": {"HSE06": 1.19, "DD-r²SCAN": 1.25, "HISS": 1.25, "r²SCAN": 1.18}, "phonon_energy_meV": {"HSE06": 43, "DD-r²SCAN": 43, "HISS": 44, "r²SCAN": 42}, "Huang_Rhys_factor": {"HSE06": 22.0, "DD-r²SCAN": 23.0, "HISS": 23.0, "r²SCAN": 22.0}}, {"charge": 0, "net_spin_μB": 1, "structure_in_HSE06": "One Hf lies 0.35 Å from a 6-fold site of Al, with 5 O at 2.02 to 2.34 Å. A 4-fold site of O is empty, 1.52 Å from the Hf.", "relaxation_energy_eV": {"HSE06": 1.19, "DD-r²SCAN": 1.24, "HISS": 1.24, "r²SCAN": 1.18}, "phonon_energy_meV": {"HSE06": 43, "DD-r²SCAN": 43, "HISS": 44, "r²SCAN": 43}, "Huang_Rhys_factor": {"HSE06": 22.0, "DD-r²SCAN": 23.0, "HISS": 23.0, "r²SCAN": 22.0}}], "electron_capture": {"reaction": "Hf_Al–v_O(+1) + e⁻ → Hf_Al–v_O(0)", "centre": "attractive", "energy_released_eV": {"HSE06": 2.65, "DD-r²SCAN": 3.67, "HISS": 3.31, "r²SCAN": 2.52}, "barrier_rests_on_an_extended_curve_in": "HSE06, DD-r²SCAN, HISS and r²SCAN", "Marcus's_barrier_eV": {"HSE06": 0.45, "DD-r²SCAN": 1.19, "HISS": 0.86, "r²SCAN": 0.38}, "emitted_light_eV": {"HSE06": 1.46, "DD-r²SCAN": 2.43, "HISS": 2.07, "r²SCAN": 1.34}, "its_width_at_0_K_eV": {"HSE06": 0.65, "DD-r²SCAN": 0.66, "HISS": 0.66, "r²SCAN": 0.65}, "absorbed_light_that_frees_the_carrier_eV": {"HSE06": 3.84, "DD-r²SCAN": 4.92, "HISS": 4.56, "r²SCAN": 3.7}, "doubts_on_the_cross_section": "An attractive centre often captures much faster through its hydrogen-like states.", "direct_multiphonon_cross_section_at_300_K_cm²": {"HSE06": 3.3e-18, "DD-r²SCAN": 2.4e-23, "HISS": 3.2e-21, "r²SCAN": 1.1e-17}, "its_range_among_the_hybrids_in_decades": 5.1, "in_HSE06": {"coupling_eV_per_u½Å": 0.02, "coupling_taken_at": "Hf_Al–v_O(0)", "Sommerfeld_factor_at_300_K": 10.0, "coefficient_at_300_K_cm³_per_s": 6.2e-11, "cross_section_cm²": {"150 K": 2.6e-18, "450 K": 6.9e-18}, "its_activation_energy_near_300_K_eV": 0.03}}, "hole_capture": {"reaction": "Hf_Al–v_O(0) + h⁺ → Hf_Al–v_O(+1)", "centre": "neutral", "energy_released_eV": {"HSE06": 5.46, "DD-r²SCAN": 6.48, "HISS": 6.13, "r²SCAN": 4.63}, "barrier_on_the_curves_eV": {"HSE06": "over 2.5", "DD-r²SCAN": "over 2.5", "HISS": "over 2.5", "r²SCAN": "over 2.5"}, "Marcus's_barrier_eV": {"HSE06": "over 2.5", "DD-r²SCAN": "over 2.5", "HISS": "over 2.5", "r²SCAN": "over 2.5"}, "emitted_light_eV": {"HSE06": 4.27, "DD-r²SCAN": 5.23, "HISS": 4.89, "r²SCAN": 3.45}, "its_width_at_0_K_eV": {"HSE06": 0.65, "DD-r²SCAN": 0.66, "HISS": 0.66, "r²SCAN": 0.64}, "absorbed_light_that_frees_the_carrier_eV": {"HSE06": 6.65, "DD-r²SCAN": 7.71, "HISS": 7.37, "r²SCAN": 5.81}, "doubts_on_the_cross_section": "In HSE06 the capture releases over three times its relaxation energy, where one vibration gives far too little, and other routes usually take over.", "direct_multiphonon_cross_section_at_300_K_cm²": {"HSE06": "under 1e-24", "DD-r²SCAN": "under 1e-24", "HISS": "under 1e-24", "r²SCAN": "under 1e-24"}, "in_HSE06": {"coupling_eV_per_u½Å": 0.0053, "coupling_taken_at": "Hf_Al–v_O(+1)", "Sommerfeld_factor_at_300_K": 1.0}}, "agreement_between_methods": {"the_level_lies": {"in the gap's upper half": "HSE06, DD-r²SCAN, HISS and r²SCAN"}, "the_lower_barrier_on_the_curves_is": {"the electron's": "HSE06, DD-r²SCAN, HISS and r²SCAN"}, "the_electron's_capture_is": {"inverted": "HSE06, DD-r²SCAN, HISS and r²SCAN"}, "the_hole's_capture_is": {"inverted": "HSE06, DD-r²SCAN, HISS and r²SCAN"}, "range_of_λ_among_the_hybrids_as_percent_of_its_mean": 4}, "atoms_in_HSE06": {"orbital_that_takes_the_carrier": "By Löwdin's projections at x = 0.5 and one k-point, which can make like atoms differ, it has 63% on Hf1 (mostly d), 8% on Al1 (mostly p) and 7% on Al3 (mostly p), and 0% on the half of the atoms that is furthest from the defect.", "bonds_and_near_distances_that_change_most_Å_from_+1_to_0": ["Al3–Hf1 2.839 → 2.691", "Al2–Hf1 3.268 → 3.144", "Al1–Hf1 3.019 → 2.903", "O2–Hf1 1.984 → 2.086", "O5–Hf1 2.259 → 2.344", "O6–Al6 2.025 → 1.949", "O3–Al5 1.889 → 1.832", "Al1–O7 1.948 → 2.004", "Al4–O3 2.015 → 1.964"], "shortest_distances_between_a_vacancy's_neighbours_Å": ["Al–Al 2.69 → 2.66 (2.65 in the perfect crystal)", "Al–Al 2.77 → 2.72 (2.79 in the perfect crystal)", "Al–Hf 2.84 → 2.69 (2.79 in the perfect crystal)", "Al–Hf 3.02 → 2.90 (3.22 in the perfect crystal)", "Al–Hf 3.27 → 3.14 (3.50 in the perfect crystal)", "Al–Al 3.57 → 3.54 (3.50 in the perfect crystal)"], "columns": "atom | place at x = 0, in Å from the defect's middle | move to x = 1, in Å | moments at x = 0 and 1, in μB", "nearest_atoms": ["Hf1 | 0.42 -0.62 0.31 | -0.09 0.07 0.01 | 0.00 0.54", "Al1 | 0.47 2.02 -1.15 | 0.02 -0.07 0.01 | 0.00 0.09", "Al2 | -1.89 0.65 -1.63 | 0.03 0.01 0.04 | 0.00 0.00", "O1 | -0.30 -2.35 -0.34 | 0.00 0.00 -0.01 | 0.00 0.01", "O2 | 2.29 -0.66 -0.34 | 0.00 0.04 -0.03 | 0.00 0.03", "Al3 | -1.98 0.69 1.06 | 0.03 -0.03 0.01 | 0.00 0.11", "O3 | -1.00 -0.70 1.87 | -0.04 -0.03 0.09 | 0.00 0.05", "O4 | 1.27 0.54 1.87 | -0.01 0.01 0.00 | 0.00 0.00", "O5 | 1.21 -2.03 1.88 | 0.01 -0.01 0.02 | 0.00 0.01", "O6 | 1.23 0.70 -2.43 | 0.06 0.03 -0.10 | 0.00 0.04", "Al4 | 0.51 -0.76 3.20 | -0.02 -0.02 -0.01 | 0.00 0.01", "Al5 | -1.90 -2.13 2.71 | -0.01 -0.01 0.02 | 0.00 0.01", "O7 | 1.23 3.25 -2.47 | 0.01 0.00 -0.01 | 0.00 0.00", "Al6 | 0.50 2.00 -3.80 | 0.02 -0.01 0.00 | 0.00 0.00"]}, "curves_in_HSE06": {"columns": "x | Q in u½Å | the cell's energy in eV above its own minimum, of Hf_Al–v_O(+1) | of Hf_Al–v_O(0). Brackets mark a point that the curve leaves out, as one charge's electrons are changing their state there or before it, and a dash one that wasn't obtained.", "points": ["-1.79 | -3.43 | 2.603 | –", "-1.32 | -2.52 | 1.402 | –", "-0.86 | -1.65 | 0.601 | (2.613)", "-0.42 | -0.80 | 0.141 | 1.585", "0.00 | 0.00 | 0.000 | 0.792", "0.25 | 0.48 | 0.050 | 0.447", "0.50 | 0.96 | 0.199 | 0.199", "0.75 | 1.43 | 0.448 | 0.050", "1.00 | 1.91 | 0.796 | 0.000", "1.42 | 2.71 | 1.595 | 0.142", "1.86 | 3.55 | 2.736 | 0.603", "2.30 | 4.40 | 4.201 | 1.403", "2.77 | 5.29 | 6.061 | 2.603"]}, "host_crystal": {"primitive_cell_Å": ["-4.7596 0.0000 0.0000", "2.3798 -4.1219 0.0000", "-2.3798 1.3740 4.3321"], "supercell_matrix": [[-2, -3, -1], [0, 2, -1], [3, 0, -1]], "nearest_image_Å": 12.7, "means_over_directions_in_r²SCAN": {"optical_permittivity": 3.1, "static_permittivity": 10.1, "mean_longitudinal_optical_phonon_meV": 108}, "masses_of_one_band_and_valley_in_HSE06": {"electron": {"density_of_states": 0.38, "harmonic_mean": 0.38}, "hole": {"density_of_states": 2.1, "harmonic_mean": 0.9}}}, "run_times": ["HSE06 relaxation and search for lower electronic states in our DFT code, 3 runs (189 atoms): 20 to 36 s each on one H100.", "HSE06 in our DFT code: both charges' relaxations, the points of both curves, and the searches for lower electronic states (189 atoms): 171 s on one H100.", "HSE06 relaxation of the perfect supercell, and band edges in the primitive cell, in our DFT code (190 atoms): 22 s on one H200.", "HSE06 electron–phonon couplings with the band edges in our DFT code (189 atoms): 108 s on one H100.", "DD-r²SCAN in our DFT code: both charges' relaxations, the points of both curves, and the searches for lower electronic states (189 atoms): 221 s on one H100.", "DD-r²SCAN relaxation of the perfect supercell, and band edges in the primitive cell, in our DFT code (190 atoms): 14 s on one H200.", "HISS in our DFT code: both charges' relaxations, the points of both curves, and the searches for lower electronic states (189 atoms): 207 s on one H100.", "HISS relaxation of the perfect supercell, and band edges in the primitive cell, in our DFT code (190 atoms): 28 s on one H200.", "r²SCAN in our DFT code: both charges' relaxations, the points of both curves, and the searches for lower electronic states (189 atoms): 777 s on 32 vCPUs (AMD EPYC 9755).", "r²SCAN relaxation of the perfect supercell, and band edges in the primitive cell, in our DFT code (190 atoms): 12 s on 32 vCPUs (AMD EPYC)."]}